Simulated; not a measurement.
{"formula": "CsRbMnCl4", "space_group": "P2_1/m", "property": "magnetic ground state among collinear orders", "method": {"name": "r²SCAN+U+rVV10 (U = 1.7 eV on Mn)", "program": "dft", "known_error": "On oxides and halides with a U in our tests, it told rightly whether a magnet has a net moment or is an antiferromagnet in 158 of 184, missed measured ordered moments by 0.3 μB on average, and gave an order to 10 of 11 that really have none. Its competing phases and elements may have used any of our builds. Put on one zero, their energies agreed within 0.13 meV per atom in nine of ten, but about one magnetic run in fifty ended in another state."}, "notes": ["The moments are spins alone, and a site's is that within a sphere whose radius is about 0.4 of its atom's shortest bond.", "A label such as Cl1 counts that element's sites, in the structure's order.", "In our tests on five chlorides and bromides, the gap in r²SCAN with a U was up to 1.5 eV too narrow."], "caution": "Some of these results are doubtful; see the notes after them.", "values": {"magnetic_order": "antiferromagnetic", "kind_of_order_is_decided_in_this_method": false, "net_moment_μB_per_formula_unit": 0.0, "site_moments_μB": {"Mn": [4.28, -4.28], "Cl1": [0.04, -0.04], "Cl2": [0.04, -0.04], "Cl3": [0.04, -0.04]}, "list_of_orders": [{"order": "spins opposed in half of the Mn–Mn pairs at 6.10 Å, half at 6.25 Å and none at 6.63 Å", "energy_meV_per_magnetic_atom": -0.5}, {"order": "spins opposed in half of the Mn–Mn pairs at 6.10 Å, half at 6.25 Å and all at 6.63 Å", "energy_meV_per_magnetic_atom": -0.4}, {"order": "the ground state's order (spins opposed in all of the Mn–Mn pairs at 6.10 Å, all at 6.25 Å and none at 6.63 Å)", "energy_meV_per_magnetic_atom": -0.4}, {"order": "spins opposed in all of the Mn–Mn pairs at 6.10 Å, none at 6.25 Å and none at 6.63 Å", "energy_meV_per_magnetic_atom": -0.3}, {"order": "parallel spins", "energy_meV_per_magnetic_atom": 0}]}, "structure": {"cell": {"a": 6.626, "b": 7.205, "c": 10.004, "beta": 112.37}, "sites": [["Cs", "2e", 0.1418, 0.25, 0.3992], ["Rb", "2e", 0.3106, 0.25, 0.977], ["Mn", "2e", 0.6716, 0.25, 0.7758], ["Cl", "2e", 0.8512, 0.25, 0.0328], ["Cl", "2e", 0.9157, 0.25, 0.6588], ["Cl", "4f", 0.5564, 0.489, 0.2798]], "relaxed_in": "r²SCAN+U+rVV10 (U = 1.7 eV on Mn)", "starting_structure": "a calculated one from the Alexandria database"}, "ground_state": {"method": "r²SCAN+U+rVV10", "program": "dft", "energy_above_hull_meV_per_atom": 38}, "notes_on_the_results": {"notes": ["By their coarse meshes of k-points, the list's energies can be several meV off.", "The lowest orders that were compared lie within 1 meV per magnetic atom of each other, so in this method the crystal would order only below about 10 K, if at all, unless other pairs of spins couple more strongly.", "The crystal's relaxation moved far from the starting structure.", "The magnetic order is undecided, since the lowest states are too close to rank with confidence. One of them has a net moment of 5.0 μB per formula unit, and the values are for another. Spins are opposed in all of the Mn–Mn pairs at 6.10 Å and in all at 6.25 Å. The spins form alternating (001) layers, 4.2 to 5.1 Å apart. With its spins parallel, the net moment is 5.00 μB per formula unit, which counts the spin outside the spheres too.", "This is the lowest state found from 15 collinear starts. The list's distances and energies, per Mn, are from rougher runs with fewer k-points, on the structure relaxed from parallel spins. With the full k-points, and relaxed only where that promised a gain, this state lies 0.3 meV per Mn below parallel spins. Relaxing this order promised next to no gain, so its structure is the one to which the parallel start relaxed. The order that is lowest in the list has no final run to set against this one, so the pattern of the opposed spins is in doubt. The gap depends on the order: in r²SCAN+U+rVV10 and on the same k-points, another state, with a net moment of 5.0 μB per formula unit, has a gap that is 0.16 eV narrower. In the rougher runs, an opposed order at −0.4 meV per Mn has a gap in r²SCAN+U+rVV10 that is 0.36 eV wider than parallel spins'. The list leaves out further states, from −0.2 up."]}}